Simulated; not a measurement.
{"formula": "AcCoOsO6", "space_group": "P312", "property": "relaxed structure and formation energy", "method": {"name": "r²SCAN+U (U = 2.3 eV on Co)", "program": "dft", "known_error": "On oxides and halides with a U in our tests, it missed measured formation enthalpies by 0.03 eV per atom and volumes by 1% on average. Its competing phases and elements may have used any of our builds. Put on one zero, their energies agreed within 0.13 meV per atom in nine of ten, but about one magnetic run in fifty ended in another state."}, "notes": ["A learned potential took the relaxation's first steps, and DFT finished it. No distortion of lower symmetry was looked for, except any that an order of spins or orbitals brings, so the crystal may be unstable against one.", "The values with spin–orbit coupling rest on a further run, with no atom moved and the spins started along c. All the others leave it out.", "The hull is built from a list of measured and predicted phases of these elements, in the same method. Most of those were relaxed by a learned potential and then loosely by DFT, which in a few left the potential's cell as it was.", "The energies of the metals with a U, and of O₂, F₂ and Cl₂, each have a shift that is fitted to measured formation enthalpies.", "Our list of phases has no other structure of this formula, so none was compared.", "Actinium has no stable isotope, so this crystal is radioactive.", "The magnetic orders were compared without spin–orbit coupling, which is strong on Os, and can change which is lowest.", "r²SCAN+U can choose the wrong magnetic order, or give one to a crystal that really has none."], "caution": "Some of these results are doubtful; see the notes after them.", "values": {"formation_energy_eV_per_atom": -1.971, "energy_above_hull_meV_per_atom": 52, "band_gap_eV": 0.0, "states_at_fermi_level_per_eV_per_atom": 0.05, "unenhanced_sommerfeld_coefficient_mJ_per_K2_per_mol_of_atoms": 0.13, "density_g_per_cm3": 7.94, "volume_Å3_per_atom": 13.3, "magnetic_order": "ferromagnetic", "kind_of_order_is_decided_in_this_method": false, "net_moment_μB_per_formula_unit": 2.0, "formation_energy_with_spin_orbit_eV_per_atom": -1.976, "band_gap_with_spin_orbit_eV": 0.0, "states_at_fermi_level_with_spin_orbit_per_eV_per_atom": 0.07, "dimensions_of_bonding": 3, "is_polar": false, "nearest_neighbours_Å": {"Co–O": 1.9, "Os–O": 1.92, "Ac–O": 2.52}, "neighbours": {"Co": "6 O at 1.90 Å [CoO₆ octahedron, angles 80 to 98°]", "Ac": "6 O at 2.52 Å [AcO₆ octahedron, angles 84 to 97°]", "Os": "6 O at 1.92 Å [OsO₆ octahedron, angles 79 to 98°]", "O": "1 Co at 1.90 Å, 1 Os at 1.92 Å (Co–O–Os 100°) and 1 Ac at 2.52 Å"}, "shortest_distances_of_other_pairs_Å": {"Co–Os": 2.94, "Co–Ac": 3.97, "Ac–Os": 3.97}, "lowest_mixture_of_other_formulas": [{"formula": "Ac3Os2O10", "space_group": "C2/m", "share_of_atoms": 0.556, "formation_energy_eV_per_atom": -2.651, "structure_is_by_analogy": true}, {"formula": "Co3O4", "space_group": "Fd-3m", "share_of_atoms": 0.259, "formation_energy_eV_per_atom": -1.309, "structure_is_from": "the Materials Project"}, {"formula": "OsO4", "space_group": "C2/c", "share_of_atoms": 0.185, "formation_energy_eV_per_atom": -1.141, "structure_is_from": "the Materials Project"}], "energy_above_that_mixture_meV_per_atom": 52}, "structure": {"cell": {"a": 5.087, "c": 5.342}, "sites": [["Co", "1a", 0, 0, 0], ["Ac", "1d", "1/3", "2/3", 0.5], ["Os", "1e", "2/3", "1/3", 0], ["O", "6l", 0.3313, 0.0472, 0.8006]], "relaxed_in": "r²SCAN+U (U = 2.3 eV on Co)", "before_relaxation": {"source": "a calculated one from the Alexandria database", "space_group": "P312", "cell": {"a": 5.143, "c": 5.339}, "sites": [["Co", "1a", 0, 0, 0], ["Ac", "1d", "1/3", "2/3", 0.5], ["Os", "1e", "2/3", "1/3", 0], ["O", "6l", 0.3307, 0.0452, 0.7988]]}}, "notes_on_the_results": {"notes": ["The states at the Fermi level are averaged over about 0.1 eV. Its bands overlap so little that this average may be what gives it most of them, so they and the Sommerfeld coefficient are only rough.", "Through its 6 O, Co shares edges with 3 Os, and corners with 6 Ac. Through its 6 O, Ac shares corners with 6 Co and 6 Os. Through its 6 O, Os shares edges with 3 Co, and corners with 6 Ac.", "The formation energy is relative to Co's fitted energy, fcc Ac, hcp Os and O₂'s fitted energy.", "The magnetic order is undecided, since a further order might lie lower by a rougher run, and the search that included it couldn't be completed.", "A distortion to a lower symmetry strains the crystal by up to 1.7% and shifts atoms by up to 0.04 Å, which is averaged out in the structure that is given. Before that averaging, Os has 6 O (2 at 1.89, 2 at 1.91 and 2 at 1.96 Å).", "Occupations of the d shells' natural orbitals, out of 1 for each spin, with U = 2.3 eV on Co: Co, majority 1.00, 0.98 × 2, 0.35, 0.34 and minority 0.99, 0.98 × 2, 0.34, 0.32.", "Any gap is under 0.05 eV, as the valence and conduction bands touch or nearly do. They are at most 0.01 eV apart.", "With spin–orbit coupling it has no gap, as the valence and conduction bands, of both spins together, touch.", "The crystal comes out as a metal with its U, which suits insulators: a U favours moments, and an order of charges or orbitals that would open a gap can be missed."]}, "run_times": {"relaxation_and_ground_state": ["The learned potential PET-OMat, first guess at the structure, which DFT may not use (9 atoms): 4 s on 4 vCPUs (AMD EPYC).", "r²SCAN+U single point, 26 runs (9 atoms): from 22 s (81 k-points, spin-polarised) to 20 min (6×6×6 k-mesh, spin-polarised, light settings) on 4 vCPUs, summing to 73 min.", "r²SCAN+U single point, 21 runs (spin-polarised): from 44 s (9 atoms, 900 k-points) to 8.4 min (18 atoms, 162 k-points, light settings) on 16 vCPUs, summing to 45 min.", "r²SCAN+U single point, 2 runs (36 atoms, spin-polarised, light settings): 12 min (72 k-points) and 28 min (96 k-points) on 32 vCPUs (Intel Xeon).", "r²SCAN+U relaxation, 15 runs (spin-polarised): from 97 s (9 atoms, 448 k-points, 6 steps) to 1.9 h (18 atoms, 150 k-points, 21 steps) on 16 vCPUs, summing to 5.4 h.", "r²SCAN+U relaxation, 7 runs (spin-polarised): from 7.7 min (9 atoms, 800 k-points, 2 steps) to 74 min (18 atoms, 720 k-points, 2 steps) on 32 vCPUs (Intel Xeon), summing to 3.6 h.", "r²SCAN+U search for the lowest filling of the orbitals (9 atoms, 3×3×3 k-mesh, spin-polarised, light settings): 4.3 min on 4 vCPUs (Intel Xeon).", "r²SCAN+U single point, with its SCF unconverged, 2 runs (36 atoms, spin-polarised, light settings): 10 min (72 k-points) and 22 min (96 k-points) on 16 vCPUs (Intel Xeon).", "r²SCAN+U single point, with its SCF unconverged, 2 runs (36 atoms, 360 k-points, spin-polarised): 52 to 99 min each on 32 vCPUs (Intel Xeon).", "r²SCAN+U relaxation, with its SCF unconverged, 13 runs (spin-polarised): from 2.0 min (9 atoms, 300 k-points) to 56 min (9 atoms, 448 k-points, 23 steps) on 16 vCPUs, summing to 3.3 h.", "r²SCAN+U relaxation, unfinished (36 atoms, 90 k-points, spin-polarised): 5.0 h on 32 vCPUs (Intel Xeon).", "r²SCAN+U single point, out of memory (36 atoms, 360 k-points, spin-polarised): 12 s on 32 vCPUs (Intel Xeon).", "r²SCAN+U relaxation, unconverged (9 atoms, 300 k-points, spin-polarised, 30 steps): 56 min on 16 vCPUs (Intel Xeon).", "r²SCAN+U single point with band energies, 4 runs (9 atoms, 720 k-points, spin-polarised): from 73 s (bands at 25 k-points) to 3.7 min (bands at 559 k-points) on 16 vCPUs, summing to 9.1 min.", "r²SCAN+U single point with density of states (9 atoms, 192 k-points, 1,536-point k-mesh for the density of states, spin-polarised): 72 s on 16 vCPUs (Intel Xeon).", "r²SCAN+U+SOC single point with density of states (9 atoms, 192 k-points, 1,536-point k-mesh for the density of states): 8.0 min on 16 vCPUs (Intel Xeon).", "r²SCAN+U+SOC single point with band energies (9 atoms, 192 k-points, bands at 18 k-points): 2.8 min on 16 vCPUs (Intel Xeon).", "Together these used 562 vCPU-hours."]}}